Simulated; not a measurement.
{"formula": "Sr3Zn3Al", "space_group": "C2/m", "property": "surface energy and work function", "of": {"face": "(2 0 -1)", "termination": "Sr, with 2 Sr at 0.14 Å beneath it as cut"}, "method": {"name": "r²SCAN on a slab", "program": "dft", "known_error": "In our r²SCAN tests on four faces of Fe and Ni, work functions were 0.25 to 1.0 eV too low, and Fe's mean surface energy matched measurement; other magnets' are untested."}, "notes": ["The slab was started in the crystal's magnetic order, and no other was tried at the face.", "The surface stress is rough: in our test on one face of a metal, it went from 0.8 to 1.9 N/m with the mesh and the thickness.", "The cut breaks 16.0 Sr–Sr (3.86 to 4.12 Å), 11.6 Sr–Zn (3.49 to 3.53 Å), 2.9 Sr–Al (3.39 Å) and 1.5 Zn–Zn (3.02 Å) bonds per nm², for the two new faces together.", "The slab is bare and stoichiometric. A learned potential (PET-OMat) chose its cut and starting positions, from which r²SCAN relaxed it. A reconstruction may have been missed, and no other thickness was tried."], "caution": "The crystal's structure or ground state is in some doubt; see the notes after the results.", "structure": {"cell": {"a": 11.499, "b": 4.674, "c": 15.745, "beta": 110.76}, "sites": [["Sr", "4i", 0.0384, 0, 0.3901], ["Sr", "4i", 0.104, 0, 0.9212], ["Sr", "4i", 0.2622, 0, 0.2352], ["Zn", "4i", 0.3597, 0, 0.4594], ["Zn", "4i", 0.4074, 0, 0.9204], ["Zn", "4i", 0.4327, 0, 0.7621], ["Al", "4i", 0.2519, 0, 0.6005]], "relaxed_in": "r²SCAN", "starting_structure": "a calculated one from the Alexandria database", "slab": {"atoms": 28, "thickness_A": 11.5, "surface_cell": {"a": 4.67, "b": 14.91, "gamma": 81.0}}}, "values": {"surface_energy_J_per_m2": 0.42, "work_function_eV": 2.35, "tensile_surface_stress_averaged_over_directions_N_per_m": 0.7, "outer_atoms_move_out_from_slab_middle_A": {"Sr": 0.0}}, "ground_state": {"method": "r²SCAN", "program": "dft", "energy_above_hull_meV_per_atom": 13, "magnetic_order": "ferromagnetic", "kind_of_order_is_decided_in_this_method": false}, "notes_on_the_results": {"notes": ["The remaining notes are on the crystal's structure and ground state.", "The magnetic order is undecided, since no order with opposed spins was tried. DFT often gives a metal weak moments that the real one lacks, so this one's may not be real."]}, "run_times": {"this_property": ["The learned potential PET-OMat, first guess at the structure, which DFT may not use (14 atoms): 9 s on 4 vCPUs (AMD EPYC).", "The learned potential PET-OMat, screening and relaxations of candidate slabs, 3 runs (at most 96 atoms): from 41 s (1 face) to 5.0 min (15 faces) on 16 vCPUs (Intel Xeon), summing to 6.5 min.", "r²SCAN relaxation in a fixed cell, 5 runs (spin-polarised, cell with vacuum): from 61 s (14 atoms, 64 k-points, 5 steps) to 5.9 min (70 atoms, 12 k-points, 6 steps) on 16 vCPUs, summing to 12 min.", "r²SCAN single point, 8 runs (spin-polarised): from 41 s (14 atoms, 144 k-points, cell with vacuum) to 8.7 min (14 atoms, 560 k-points) on 16 vCPUs, summing to 36 min.", "Together these used 15 vCPU-hours.", "These runs were for 5 cuts of its faces together."]}}